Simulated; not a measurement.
{"formula": "Hf2Ni5Ir", "space_group": "Pbam", "property": "electric field gradients and quadrupole couplings", "method": {"name": "r²SCAN", "program": "our DFT code", "known_error": "These runs use our DFT code's usual PAW data, as the ground state did."}, "notes": ["The gradients are for atoms at rest. Vzz is the tensor's principal value of largest size. A coupling is the size of eQVzz/h, for the isotope's tabulated quadrupole moment Q (Stone, IAEA, INDC(NDS)-0833, 2021). A site's number counts its element's sites in the structure's order.", "Spin–orbit coupling is left out, which can move the gradients at and beside Hf and Ir. In our tests it moved some heavy elements' by next to nothing, and Bi's in Bi₂Se₃ by over half.", "The gradients are those of the magnetic state, whose order, uneven filling of the orbitals or slight distortion can give a site a gradient or an asymmetry that the structure's symmetry forbids. Where it makes a site's atoms differ, the largest is given. An NQR line leaves out the hyperfine field of that order, which would split it."], "caution": "Some of these results are doubtful; see the notes after them.", "structure": {"cell": {"a": 5.297, "b": 10.582, "c": 3.746}, "sites": [["Hf", "4g", 0.2542, 0.373, 0], ["Ni", "2b", 0, 0, 0.5], ["Ni", "4g", 0.2475, 0.1269, 0], ["Ni", "4h", 0.0001, 0.7514, 0.5], ["Ir", "2d", 0, 0.5, 0.5]], "relaxed_in": "r²SCAN", "starting_structure": "a guess, made by putting other elements into another crystal's structure, and relaxing or resizing it with learned potentials"}, "values": {"sites": {"Hf": {"Vzz_1e21_V_per_m2": 2.84, "asymmetry": 0.31, "isotope": "177Hf", "quadrupole_coupling_size_MHz": 231, "highest_NQR_line_MHz": 49.0}, "Ni1": {"Vzz_1e21_V_per_m2": -2.34, "asymmetry": 0.56, "isotope": "61Ni", "quadrupole_coupling_size_MHz": 9.16, "highest_NQR_line_MHz": 4.81}, "Ni2": {"Vzz_1e21_V_per_m2": -2.13, "asymmetry": 0.31, "isotope": "61Ni", "quadrupole_coupling_size_MHz": 8.36, "highest_NQR_line_MHz": 4.24}, "Ni3": {"Vzz_1e21_V_per_m2": -2.05, "asymmetry": 0.26, "isotope": "61Ni", "quadrupole_coupling_size_MHz": 8.02, "highest_NQR_line_MHz": 4.06}, "Ir": {"Vzz_1e21_V_per_m2": -15.1, "asymmetry": 0.27, "Vzz_axis": "at 41° to its shortest bond (to Ni)", "isotope": "191Ir", "quadrupole_coupling_size_MHz": 299, "highest_NQR_line_MHz": 151}}}, "ground_state": {"method": "r²SCAN", "program": "our DFT code", "energy_above_hull_meV_per_atom": 9, "magnetic_order": "ferromagnetic", "kind_of_order_is_decided_in_this_method": false}, "notes_on_the_results": {"notes": ["By Löwdin's projections in our DFT code, Ir's d orbitals hold 8.10 electrons, and dxy + dx²−y² − (dxz + dyz)/2 − dz² is −0.01, with z along the axis of Vzz. These counts move charge from anions to cations, so they compare only between sites with like neighbours, and to about 0.03 electron. A positive imbalance makes Vzz more positive, but uneven p orbitals, which aren't counted, often outweigh it.", "The gradient at Ir is less sure than the known error says.", "The gradient at Ni1, Ni2 and Ni3 is less sure than the known error says. In our repeats of gradients over 0.3 × 10²¹ V/m² that passed our other checks, our DFT code's and VASP's sizes differed by over a quarter at 17 of 48 sites of Ni, against 4% of the sites of most other elements.", "At Hf, Ni1, Ni2 and Ni3, a coarser mesh of k-points may change the gradient by up to a quarter, or by 0.04 × 10²¹ V/m² where it is small.", "The remaining notes are on the crystal's structure and ground state.", "The magnetic order is undecided, since no order with opposed spins was tried. DFT often gives a metal weak moments that the real one lacks, so this one's may not be real."]}, "run_times": {"this_property": ["Our DFT code, r²SCAN single point with electric field gradients (16 atoms, 900 k-points, spin-polarised): 5.9 min on 16 vCPUs (Intel Xeon).", "Our DFT code, r²SCAN single point with electric field gradients on a coarser k-mesh as a check (16 atoms, 420 k-points, spin-polarised): 86 s on 16 vCPUs (Intel Xeon).", "Our DFT code, r²SCAN single point (16 atoms, 420 k-points, spin-polarised): 3.9 min on 16 vCPUs (Intel Xeon).", "Together these used 3.0 vCPU-hours."]}}